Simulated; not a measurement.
{"material": "rutile TiO₂ with 1 Y for Ti and 1 interstitial Li in 16 formula units, in the lowest arrangement found, stress-free", "wanted": "its permittivity, soft modes and gap, as a capacitor's dielectric", "series": ["rutile TiO₂ with 1 M for Ti and 1 interstitial Li in 16 formula units, in the lowest arrangement found, stress-free: M changes", "rutile TiO₂ with 1 Y for Ti in 16 formula units, made neutral, in the lowest arrangement found, stress-free: what makes it neutral changes", "rutile TiO₂ with n times 1 Y for Ti and 1 interstitial Li, in the lowest arrangement found, stress-free: the share changes"], "method": "Plane-wave PAW DFT in VASP 6.6.1 (a patched build, r10), at 0 K and without spin, in a neutral periodic cell, Ti₁₅YLiO₃₂. It has a cutoff of 600 eV, mostly the GW potentials, a correction for Pulay stress, and 8 k-points, moved a quarter of a step off Γ. The learned potential PET-MAD relaxed all 5 distinct arrangements of the added and missing atoms. It then searched for distortions from 184 shaken starts, and PBEsol relaxed its lowest 2 minima and went on from the lowest. The arrangements had two searches, of which the second and longer favoured symmetric ones, and replaced the first only if PBEsol put it 3 meV per formula unit lower. Each functional relaxed the atoms and the lattice itself, and went on downhill wherever a vibration at Γ was unstable, alone or with a strain, whose stiffness was taken from the learned potential. So only distortions with this cell's period were tried. Force constants are by central differences: along all 144 directions in PBEsol, and along the soft and polar ones (19 in r²SCAN+rVV10 and 27 in the LDA) in the others, with PBEsol's between the rest. Optical permittivities and Born charges are by perturbation theory, which VASP doesn't have for meta-GGAs. So each permittivity that is labelled r²SCAN+rVV10 has that functional's structure and forces, but PBEsol's optical part and Born charges on that structure. For fields of 1 MV/cm, the atoms are relaxed at fixed strain under the field's forces on their zero-field Born charges, with the symmetry that the field leaves. Gaps are on a finer mesh through Γ. A hybrid's is for the r²SCAN+rVV10 structure, as PBEsol's gap there plus the hybrid's change from it on a coarse mesh. The dielectric-dependent hybrid is PBE0 with its share of exact exchange set to 1 over PBEsol's mean optical permittivity there.", "definitions": "Permittivities are relative and at fixed strain, for one domain with classical ions at 0 K, and have no part from moving walls, hopping defects or carriers. a, b and c are the conventional axes of the ideal rutile structure, as this cell deforms them. Where it shears them, values along a, b and c are along the three perpendicular directions that lie nearest to them. A mean is a third of the trace. A numerical range is for every force constant being 0.1 eV/Å² stiffer or softer, and a permittivity is given as over a value where a direction that carries a dipole is too flat to resolve. The permittivity between two fields is the change in electric displacement over the change in field, each applied to the relaxed cell. An axis's soft mode is the lowest transverse vibration that gives at least a tenth of the ions' permittivity along it, or else the one that gives most. Where several give about a tenth, a slight change in the forces can change which that is. A negative frequency is an imaginary one. A polar distortion is one that allows a polarisation which the ions on their ideal sites wouldn't, and may be only a dopant's off-centring. Shifts are from the nearest ideal sites, less the anions' mean shift. Their polarisation has no part from the electrons, and includes that of the atoms that move around a dopant or vacancy, which isn't ferroelectricity. Space groups hold within 0.012 Å, and coordinations are Hoppe's effective ones. A cell's framework is the bonds of the cations on Ti's sites, up to 1.3 times each one's mean length. The cell counts as its phase while it keeps most of the ideal framework's bonds, gains few others, and keeps roughly its shape, so it may be tilted, distorted, or rebuilt around a dopant.", "known_errors": ["Against measurements, where the first method is judged by marks that were set beforehand. In these checks alone, a cell with any polar distortion counts as having a 1/ε of 0, since none of the measured crystals is ferroelectric.", "1/ε of rutile, anatase, SnO₂ and GeO₂ at room temperature, in r²SCAN+rVV10, PBEsol and the LDA: 7 values are off by a mean 27%, 31% and 21%, or with signs −23%, −31% and −19% (mark 20%). That misses.", "1/ε of rutile, titanates and BaZrO₃ under 50 K, in r²SCAN+rVV10, PBEsol and the LDA: 6 values are off by a mean 32%, 49% and 31%, or with signs −27%, −49% and −2.7% (mark 20%). That misses.", "1/ε between undoped oxides or their axes, in r²SCAN+rVV10, PBEsol and the LDA: 20 changes are off by 23%, 24% and 26% of their mean size (mark 50%); the sign is right in 20, 20 and 20 of 20 (mark 80%). That passes. Scored again afterwards, with each polar cell's own permittivity: 20 changes are off by 24%, 26% and 26% of their mean size; the sign is right in 20, 19 and 20 of 20.", "1/ε with doping or alloying, in rutile, perovskites and MgO, where Al in rutile has only a sign, in r²SCAN+rVV10, PBEsol and the LDA: 7 changes are off by 132%, 122% and 136% of their mean size (mark 50%); the sign is right in 8, 5 and 7 of 10 (mark 80%). That misses. Scored again afterwards, with each polar cell's own permittivity: 7 changes are off by 62%, 72% and 63% of their mean size; the sign is right in 8, 6 and 7 of 10.", "SrTiO₃'s permittivity between ±1 MV/cm at room temperature, from a fit that is probably extrapolated, and which of two directions in rutile a field lowers more, in r²SCAN+rVV10, PBEsol and the LDA: 1 value is off by 39%, 54% and 17%, or with signs 39%, 54% and 17% (mark 30%); the sign is right in 1, 1 and 1 of 1 (mark 100%). That misses.", "Undoped oxides' soft modes at room temperature, in r²SCAN+rVV10, PBEsol and the LDA: 11 values are off by a mean 17%, 27% and 15%, or with signs −14%, −27% and −9% (mark 15%). That misses.", "Undoped oxides' lattice constants at room temperature, in r²SCAN+rVV10, PBEsol and the LDA: 12 values are off by a mean 0.2%, 0.3% and 1.2%, or with signs −0.2%, −0.3% and −1.2% (mark 0.5%). That passes.", "Undoped oxides' optical permittivity, which for the first method is PBEsol's on its structure, in r²SCAN+rVV10, PBEsol and the LDA: 7 values are off by a mean 15%, 16% and 15%, or with signs 15%, 16% and 15% (mark 10%). That misses.", "Undoped oxides' gaps, mostly optical ones, in HSE06, the dielectric-dependent hybrid, r²SCAN+rVV10, PBEsol and the LDA: 18 values are off by a mean 8%, 6%, 29%, 42% and 40%, or with signs −2.6%, 3.0%, −29%, −42% and −40% (mark 10%); 11 changes are off by 38%, 20%, 38%, 48% and 43% of their mean size (mark 50%); the sign is right in 10, 11, 10, 9 and 10 of 11 (mark 80%). That passes.", "Undoped rutile TiO₂ is much too soft here. Its permittivity in r²SCAN+rVV10 is about 270 along a and 440 along c, against a measured 90 and 167 at room temperature, and 115 and 251 at 4 K (Samara and Peercy). So it probably turns polar too readily with strain or dopants. In PBEsol even the stress-free crystal distorts, by its vibration at (½, ½, ¼), which the real one doesn't.", "A ferroelectric cell's permittivity is that of one frozen domain. So a dopant or strain that makes it more polar can lower it here, and yet raise it at room temperature, by bringing the Curie point nearer. No such permittivity has a check against measurements.", "A finer k-mesh moved a soft mode's force constant by up to 0.1 eV/Å² in rutile, anatase and SrTiO₃, which is about 3% of a permittivity of 100, and 30% of one of 1,000. Equivalent axes can differ by as much. Four cases were repeated whole on finer meshes, which moved their gaps by under 1%.", "In the first 63 repeats in Quantum ESPRESSO, with other potentials, PBEsol's 1/ε differed by a median 3%. Soft crystals differed more: KTaO₃'s permittivity was about 330 here and 2,500 there, and BaO's 109 and 75.", "A doped cell is one arrangement, and not an average over them. So the arrangement, and the cell's shape, can decide the sign of a change, and of a trend with the share.", "The learned potential slightly favours polar forms. Of the first 135 cells that were searched again from another seed, two ended lower, by 1 and 4 meV per formula unit. "], "static_permittivity_along_a_b_c": {"r²SCAN+rVV10": [117, 120, 207], "PBEsol": [117, 115, 271], "LDA": [133, 147, 201]}, "mean_static_permittivity": {"r²SCAN+rVV10": 148, "PBEsol": 168, "LDA": 160}, "principal_static_permittivities": {"r²SCAN+rVV10": [105, 128, 210], "PBEsol": [114, 118, 271], "LDA": [98.9, 163, 220]}, "optical_permittivity_along_a_b_c": {"PBEsol on the r²SCAN+rVV10 structure": [6.7, 6.73, 7.98], "PBEsol": [6.6, 6.63, 7.93], "LDA": [6.86, 6.88, 8.09]}, "along c (the most polarisable axis in PBEsol)": {"static_permittivity's_numerical_range": {"r²SCAN+rVV10": [193, 224], "PBEsol": [245, 305], "LDA": [190, 216]}, "permittivity_between_fields_of_±1_MV_per_cm": {"r²SCAN+rVV10": 197, "PBEsol": 248, "LDA": 187}, "polarisation_gained_in_each_field_uC_per_cm2": {"r²SCAN+rVV10": [17.52, 17.18], "PBEsol": [21.78, 21.96], "LDA": [16.84, 16.08]}, "energy_stored_in_each_field_J_per_cm3": {"r²SCAN+rVV10": [8.49, 8.37], "PBEsol": [10.31, 10.66], "LDA": [8.12, 7.76]}}, "soft_mode_along_a_b_c_per_cm": {"r²SCAN+rVV10": [63, 107, 102], "PBEsol": [63, 135, 60], "LDA": [59, 59, 74]}, "its_share_of_the_ions'_permittivity": {"r²SCAN+rVV10": [0.1, 0.15, 0.17], "PBEsol": [0.11, 0.1, 0.25], "LDA": [0.23, 0.26, 0.1]}, "the_cell's_lowest_and_highest_optical_vibration_per_cm": {"PBEsol": [60, 802]}, "gap_eV": {"r²SCAN+rVV10": 2.37, "PBEsol": 2.05, "LDA": 1.95, "HSE06": 3.56, "dielectric-dependent hybrid": 3.28}, "dielectric-dependent_hybrid's_share_of_exact_exchange": 0.14, "space_group": {"r²SCAN+rVV10": "P1, whose arrangement is itself polar", "PBEsol": "P1, whose arrangement is itself polar", "LDA": "P1, whose arrangement is itself polar"}, "a_b_c_A": {"r²SCAN+rVV10": [4.613, 4.663, 2.983], "PBEsol": [4.623, 4.672, 2.972], "LDA": [4.571, 4.617, 2.952]}, "angles_deg": {"r²SCAN+rVV10": [90.0, 90.1, 89.5], "PBEsol": [90.0, 90.1, 89.4], "LDA": [90.0, 90.1, 89.5]}, "volume_per_formula_unit_A3": {"r²SCAN+rVV10": 32.08, "PBEsol": 32.09, "LDA": 31.15}, "mean_polar_shift_of_Ti_along_a_b_c_A": {"r²SCAN+rVV10": [0.011, 0.015, 0.008], "PBEsol": [0.014, 0.022, 0.01], "LDA": [0.004, 0.005, 0.006]}, "polarisation_of_the_ions'_shifts_by_formal_charges_uC_per_cm2": {"r²SCAN+rVV10": 4.1, "PBEsol": 5.2, "LDA": 3.5}, "what_explains_them_in_r²SCAN+rVV10": {"by_element": {"Ti": {"mean_bond_A": 1.949, "shortest_bond_A": 1.814, "coordination": 5.7, "largest_shift_A": 0.26, "mean_PBEsol_born_charge_along_a_b_c_e": [5.79, 5.89, 7.2]}, "Y": {"mean_bond_A": 2.195, "shortest_bond_A": 2.152, "coordination": 5.9, "largest_shift_A": 0.31, "mean_PBEsol_born_charge_along_a_b_c_e": [4.25, 4.32, 4.84]}, "O": {"largest_shift_A": 0.42, "mean_PBEsol_born_charge_along_a_b_c_e": [-2.88, -2.93, -3.56]}, "Li": {"mean_bond_A": 1.931, "shortest_bond_A": 1.831, "coordination": 4.9, "largest_shift_A": 0.18, "mean_PBEsol_born_charge_along_a_b_c_e": [1.14, 1.15, 1.03]}}, "framework's_bonds": {"ideal": 96, "lost": 0, "new": 0}, "valence_edge": {"over_the_mean_potential_at_the_oxygen_cores_eV": 122.65, "elements'_shares": {"O": 0.98}}, "conduction_edge": {"over_the_mean_potential_at_the_oxygen_cores_eV": 125.02, "elements'_shares": {"Ti": 0.93, "O": 0.07}}}, "changes": {"from": "rutile TiO₂, stress-free", "1000 over the mean static permittivity": {"r²SCAN+rVV10": 3.7, "PBEsol": 3.9, "LDA": 2.1, "methods_agree_on_the_sign": "yes"}, "the permittivity between fields of ±1 MV/cm along the most polarisable axis": {"r²SCAN+rVV10": -107.0, "PBEsol": -167.0, "LDA": -85.0, "methods_agree_on_the_sign": "yes"}, "the gap, in eV": {"r²SCAN+rVV10": 0.16, "PBEsol": 0.18, "LDA": 0.11, "HSE06": 0.16, "dielectric-dependent hybrid": 0.28, "methods_agree_on_the_sign": "yes"}}, "r²SCAN+rVV10_structure": {"cell_A": [[4.629, 4.683, 5.962], [4.637, 4.684, -5.969], [-4.588, 4.642, -5.963]], "fractional_positions": {"Ti": "0.1202 0.3549 0.0030; 0.9927 0.0014 0.9828; 0.3917 0.1111 0.0260; 0.1144 0.8872 0.4877; 0.0209 0.4896 0.5204; 0.3792 0.6348 0.4964; 0.2544 0.2767 0.4760; 0.6310 0.3862 0.4904; 0.5116 0.9987 0.5219; 0.8582 0.1371 0.4724; 0.2403 0.7268 0.0194; 0.6373 0.8695 0.0209; 0.8728 0.6257 0.0013; 0.7569 0.2447 0.9980; 0.7555 0.7490 0.5032", "Y": "0.4746 0.5238 0.9537", "O": "0.0809 0.1099 0.4759; 0.2199 0.2635 0.6931; 0.4616 0.0301 0.6939; 0.0309 0.4836 0.3068; 0.0976 0.5902 0.0047; 0.2824 0.2161 0.3072; 0.1541 0.1424 0.0078; 0.3301 0.3386 0.9932; 0.5997 0.0966 0.0035; 0.0340 0.9796 0.8039; 0.2449 0.7705 0.7895; 0.1701 0.6366 0.5329; 0.3539 0.8362 0.5192; 0.5478 0.4567 0.7839; 0.2165 0.7757 0.1999; 0.4010 0.4048 0.4928; 0.5957 0.6046 0.4874; 0.7826 0.2240 0.8009; 0.4636 0.5299 0.2009; 0.6518 0.1509 0.5032; 0.8422 0.3516 0.4880; 0.7251 0.2638 0.1934; 0.9751 0.0186 0.1967; 0.7243 0.7729 0.6988; 0.9672 0.5206 0.6982; 0.5292 0.9706 0.3133; 0.4173 0.8956 0.0197; 0.7903 0.7221 0.3120; 0.6661 0.6608 0.0068; 0.8466 0.8541 0.9904; 0.9055 0.3975 0.0113; 0.8971 0.9015 0.4979", "Li": "0.2329 0.0126 0.7493"}}, "run_times": ["a search with the learned potential PET-MAD, 2 runs (49 atoms): 293 to 360 s each on 16 vCPUs (AMD EPYC).", "a search with the learned potential PET-MAD, 2 runs (49 atoms): 264 to 737 s each on 32 vCPUs (AMD EPYC, Intel Xeon).", "PBEsol relaxation in VASP, 10 runs (49 atoms): 221 to 1,356 s each on 32 vCPUs (AMD EPYC, Intel Xeon).", "PBEsol forces on displaced atoms in VASP, 36 runs (49 atoms): 1,296 to 3,136 s each on 32 vCPUs (AMD EPYC, Intel Xeon).", "r²SCAN+rVV10 relaxation in VASP, 3 runs (49 atoms): 1,032 to 1,539 s each on 32 vCPUs (AMD EPYC, Intel Xeon).", "PBEsol permittivity and Born charges by perturbation theory in VASP, 3 runs (49 atoms): 1,693 to 2,806 s each on 32 vCPUs (AMD EPYC, Intel Xeon).", "r²SCAN+rVV10 forces on displaced atoms in VASP, 18 runs (49 atoms): 777 to 2,339 s each on 32 vCPUs (AMD EPYC, Intel Xeon).", "r²SCAN+rVV10 relaxation under constant forces in VASP, 6 runs (49 atoms): 1,717 to 3,354 s each on 32 vCPUs (AMD EPYC, Intel Xeon).", "r²SCAN+rVV10 levels on a fine mesh in VASP (49 atoms): 1,215 s on 32 vCPUs (Intel Xeon).", "PBEsol relaxation under constant forces in VASP, 4 runs (49 atoms): 738 to 1,273 s each on 32 vCPUs (AMD EPYC).", "PBEsol levels on a fine mesh in VASP, 3 runs (49 atoms): 894 to 1,156 s each on 32 vCPUs (AMD EPYC).", "LDA relaxation in VASP, 2 runs (49 atoms): 588 to 1,070 s each on 32 vCPUs (AMD EPYC).", "LDA forces on displaced atoms in VASP, 14 runs (49 atoms): 210 to 2,314 s each on 32 vCPUs (AMD EPYC, Intel Xeon).", "LDA permittivity and Born charges by perturbation theory in VASP (49 atoms): 2,644 s on 32 vCPUs (AMD EPYC).", "LDA relaxation under constant forces in VASP, 2 runs (49 atoms): 994 to 1,130 s each on 32 vCPUs (AMD EPYC).", "LDA levels on a fine mesh in VASP (49 atoms): 582 s on 32 vCPUs (Intel Xeon).", "HSE06 single point in VASP, 2 runs (49 atoms): 1,693 to 1,978 s each on 32 vCPUs (AMD EPYC, Intel Xeon).", "dielectric-dependent hybrid single point in VASP (49 atoms): 2,274 s on 32 vCPUs (AMD EPYC)."]}